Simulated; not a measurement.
{"material": "amorphous Sn₅₄Ga₃₀In₁₆ oxide", "family": "amorphous oxide semiconductors", "design": {"base": "Sn", "second": "Ga", "second_percent": 30, "third": "In", "third_percent": 16, "fourth": null, "fourth_percent": 0}, "nominal_atomic_percent": {"Ga": 10.83, "In": 5.78, "O": 63.9, "Sn": 19.49}, "method": "One cell of this glass, which learned potentials quenched from the melt and DFT then relaxed. One cell's values scatter about the glass's. Springs kept the hot anions from pairing. So fast a quench leaves more disorder than a real glass has, and the composition may really crystallise or unmix. VASP then calculated the cells in r²SCAN+rVV10 at one k-point, without spin. A cell counts as relaxed if no force is over 0.15 eV/Å. A learned potential proposes how the ions follow a strain or a field, and directions in which it slides are pinned. That can leave one cell's modulus a fifth too high. The moduli are Voigt's averages, an upper bound. Neighbours are counted within 1.32 times the cation's usual distance to its three nearest anions, and their means are over the cations. The mean bond length averages each kind of bond's median. The formation energy is from the elements' crystals and molecules, whose runs had their own cutoff and k-meshes, with no correction. The electrons' responses are plain r²SCAN's. ε∞ is from our DFT code, by perturbation theory on a 3×3×3 mesh, with the cells as VASP had relaxed them. The ions' part of κ is VASP's, with Born charges from a finite field at one k-point. The spectrum is VASP's, of independent electrons on a 3×3×3 mesh, with the empty bands raised by HSE06's shift. Tauc's line is fitted where α is 30,000 to 200,000 per cm, and no gap is given where it ends well below the cells' lowest transitions. The index is at 633 nm, from our DFT code's ε∞, with that spectrum's dispersion.", "check_against_measurements": {"summary": "Against measurements on dense films and bulk glasses of oxides and oxynitrides, this method's mean error, and its root-mean-square error in a change, were: density 1% low and 5% (45 cases); Young's modulus 18% low and 21% (29 cases); index 1% high and 3% (34 cases); dielectric constant κ 3% low and 37% (76 cases); Tauc gap 13% low and 23% (31 cases, and 1 with no value). Over amorphous materials of all sorts, they were 1% high and 2% for 50 bond lengths, and 1% high and 13% for 53 coordination numbers. No formation energy or thermal conductivity was compared. Those cases had ε∞ from VASP's finite field at one k-point, so the index and κ with our DFT code's ε∞ haven't been compared with measurements.", "properties": {"density": {"bar": "met", "least_change_taken_as_resolved": "12%"}, "Young's modulus": {"bar": "missed, with an error in a change of 21% (23% among films), against a bar of 11% and 64% for predicting no change", "least_change_taken_as_resolved": "26%"}, "refractive index": {"bar": "missed, with an error in a change of 4.1% among films, against a bar of 3.5% and 19% for predicting no change", "least_change_taken_as_resolved": "7%"}, "dielectric constant κ": {"bar": "missed, with an error in a change of 37% (45% among films), against a bar of 15% and 90% for predicting no change", "least_change_taken_as_resolved": "57%"}, "mean bond length": {"bar": "missed, with an error in a change of 2.7% among films, against a bar of 2% and 22% for predicting no change", "least_change_taken_as_resolved": "4%"}, "mean coordination number": {"bar": "missed, with an error in a change of 13% (15% among films), against a bar of 10% and 69% for predicting no change", "least_change_taken_as_resolved": "17%"}}}, "atoms_in_the_cell": {"Ga": 11, "In": 5, "O": 62, "Sn": 19}, "density_g_per_cm3": 6.107, "youngs_modulus_gpa": 113.544, "mean_coordination": 5.314, "mean_bond_length_angstrom": 2.037, "formation_energy_ev_per_atom": -1.816, "static_dielectric_constant": 12.774, "refractive_index": 2.058, "tauc_gap_ev": 2.482, "bulk_modulus_gpa": 111.412, "shear_modulus_gpa": 42.681, "electronic_dielectric_constant": 4.043, "hse06_gap_between_levels_at_gamma_ev": 2.301, "failures": [], "structure_from_the_learned_potential": {"cubic_cell_side_angstrom": 10.788, "positions_angstrom": {"Ga": [[3.247, 9.639, 6.372], [9.264, 4.158, 4.524], [0.051, 8.765, 6.182], [9.251, 4.761, 7.396], [5.786, 1.008, 8.932], [9.747, 7.317, 9.018], [9.364, 10.27, 0.55], [6.65, 5.469, 9.479], [9.009, 1.667, 8.864], [4.612, 1.455, 6.028], [3.516, 7.693, 4.56]], "In": [[0.287, 4.548, 10.117], [5.854, 7.038, 7.063], [0.937, 9.86, 3.44], [4.534, 1.745, 3.159], [1.75, 2.626, 4.595]], "O": [[2.674, 9.333, 4.603], [2.103, 0.148, 10.483], [0.838, 1.214, 3.202], [0.188, 2.27, 6.062], [7.239, 2.068, 9.566], [5.705, 10.762, 3.274], [8.18, 3.728, 6.047], [9.178, 2.439, 3.824], [3.242, 1.2, 4.858], [5.04, 10.449, 6.119], [4.026, 7.859, 6.386], [5.19, 8.027, 3.931], [5.057, 9.017, 1.074], [2.603, 3.232, 6.592], [10.403, 9.32, 1.69], [2.636, 6.209, 3.817], [9.613, 8.498, 7.499], [8.101, 8.186, 9.552], [9.207, 1.101, 1.514], [2.439, 2.888, 9.17], [7.608, 9.952, 1.09], [6.269, 10.045, 9.076], [10.53, 5.76, 8.368], [5.703, 2.501, 4.893], [1.156, 2.918, 0.689], [5.086, 4.97, 6.764], [10.201, 5.342, 5.612], [9.88, 3.277, 8.616], [8.224, 5.193, 3.317], [9.779, 6.447, 10.741], [5.546, 5.174, 3.466], [3.253, 3.455, 3.445], [7.212, 4.697, 0.271], [10.488, 6.466, 2.367], [8.441, 0.768, 7.234], [7.771, 8.55, 3.86], [9.015, 10.745, 9.625], [2.799, 0.232, 7.623], [0.198, 8.571, 9.887], [3.002, 8.589, 9.904], [5.57, 7.05, 9.453], [2.992, 5.623, 8.555], [6.433, 2.241, 2.015], [6.939, 6.219, 5.41], [2.064, 8.631, 1.934], [9.689, 3.908, 0.958], [4.997, 2.126, 7.67], [6.998, 8.76, 6.638], [1.594, 8.795, 7.191], [0.274, 0.648, 8.47], [4.154, 3.495, 1.031], [5.305, 4.196, 9.464], [1.644, 6.076, 0.188], [7.292, 7.079, 1.455], [0.41, 4.049, 3.578], [7.869, 0.304, 4.517], [7.754, 5.767, 8.087], [3.294, 0.766, 1.797], [4.273, 6.371, 1.121], [4.77, 1.443, 10.404], [0.385, 7.928, 4.607], [10.624, 10.358, 5.257]], "Sn": [[3.818, 5.016, 2.438], [6.041, 3.014, 0.211], [0.524, 7.639, 0.925], [7.473, 0.6, 2.532], [6.811, 6.875, 3.471], [1.506, 1.882, 7.61], [6.586, 8.531, 0.029], [8.712, 5.581, 1.406], [3.897, 3.943, 8.022], [2.875, 2.029, 0.22], [6.286, 4.332, 5.303], [1.505, 9.81, 8.907], [9.41, 1.136, 5.455], [3.476, 6.636, 10.123], [10.538, 2.519, 2.142], [6.365, 9.585, 4.83], [3.312, 9.756, 0.848], [0.598, 6.054, 4.102], [8.039, 9.667, 8.098]]}}, "structure_relaxed_by_dft": {"cubic_cell_side_angstrom": 10.765, "positions_angstrom": {"Ga": [[3.24, 9.63, 6.369], [9.242, 4.141, 4.513], [0.047, 8.75, 6.167], [9.256, 4.752, 7.373], [5.767, 1.002, 8.899], [9.728, 7.3, 9.0], [9.356, 10.228, 0.546], [6.641, 5.461, 9.454], [9.004, 1.655, 8.84], [4.607, 1.452, 6.013], [3.496, 7.675, 4.55]], "In": [[0.316, 4.529, 10.091], [5.838, 7.02, 7.042], [0.942, 9.847, 3.434], [4.53, 1.745, 3.154], [1.745, 2.614, 4.584]], "O": [[2.675, 9.332, 4.589], [2.065, 0.16, 10.483], [0.835, 1.211, 3.188], [0.173, 2.27, 6.043], [7.227, 2.065, 9.539], [5.682, 10.728, 3.257], [8.164, 3.689, 6.042], [9.145, 2.422, 3.8], [3.232, 1.19, 4.85], [5.038, 10.425, 6.124], [4.008, 7.838, 6.381], [5.182, 7.999, 3.928], [5.043, 9.004, 1.076], [2.58, 3.245, 6.571], [10.384, 9.287, 1.716], [2.623, 6.185, 3.8], [9.588, 8.482, 7.485], [8.077, 8.158, 9.53], [9.192, 1.092, 1.499], [2.419, 2.908, 9.16], [7.594, 9.915, 1.089], [6.24, 10.011, 9.06], [10.541, 5.751, 8.354], [5.703, 2.49, 4.874], [1.164, 2.925, 0.707], [5.071, 4.961, 6.734], [10.175, 5.33, 5.624], [9.897, 3.261, 8.583], [8.21, 5.176, 3.306], [9.767, 6.444, 10.726], [5.529, 5.157, 3.465], [3.237, 3.449, 3.432], [7.2, 4.681, 0.269], [10.474, 6.434, 2.369], [8.402, 0.766, 7.214], [7.768, 8.528, 3.848], [8.988, 10.709, 9.6], [2.779, 0.261, 7.626], [0.199, 8.568, 9.885], [2.997, 8.589, 9.878], [5.557, 7.046, 9.425], [2.981, 5.636, 8.513], [6.428, 2.234, 2.0], [6.952, 6.2, 5.406], [2.076, 8.599, 1.937], [9.672, 3.897, 0.941], [4.977, 2.143, 7.652], [6.983, 8.737, 6.619], [1.589, 8.788, 7.187], [0.249, 0.663, 8.458], [4.152, 3.492, 1.025], [5.281, 4.197, 9.441], [1.659, 6.06, 0.199], [7.267, 7.054, 1.447], [0.398, 4.035, 3.578], [7.845, 0.297, 4.5], [7.759, 5.747, 8.065], [3.285, 0.767, 1.803], [4.286, 6.357, 1.105], [4.751, 1.43, 10.377], [0.407, 7.905, 4.599], [10.587, 10.343, 5.243]], "Sn": [[3.811, 5.01, 2.424], [6.029, 3.005, 0.201], [0.53, 7.616, 0.937], [7.456, 0.589, 2.518], [6.804, 6.854, 3.466], [1.476, 1.91, 7.605], [6.568, 8.499, 0.036], [8.695, 5.566, 1.396], [3.878, 3.949, 7.996], [2.869, 2.029, 0.224], [6.285, 4.318, 5.293], [1.488, 9.808, 8.898], [9.368, 1.142, 5.443], [3.472, 6.635, 10.09], [10.509, 2.513, 2.133], [6.352, 9.562, 4.814], [3.302, 9.743, 0.854], [0.593, 6.028, 4.109], [8.009, 9.64, 8.081]]}}, "run_times": ["r²SCAN response to a field in our DFT code, 4 runs (97 atoms): 26 to 29 s each on one H100."]}